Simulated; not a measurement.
{"formula": "Rh5PdSn3", "space_group": "P6_3/mcm", "property": "electric field gradients and quadrupole couplings", "method": {"name": "r²SCAN", "program": "our DFT code", "known_error": "In our tests on 74 crystals, 83 quadrupole couplings of various elements lay typically 10% from the measured ones, and within 25% four times in five, though small ones can be far off."}, "notes": ["The gradients are for atoms at rest. Vzz is the tensor's principal value of largest size. A coupling is the size of eQVzz/h, for the isotope's tabulated quadrupole moment Q (Stone, IAEA, INDC(NDS)-0833, 2021). A site's number counts its element's sites in the structure's order.", "Spin–orbit coupling is left out, which can move the gradients at and beside Sn. In our tests it moved some heavy elements' by next to nothing, and Bi's in Bi₂Se₃ by over half.", "The gradient at Pd is what is left of large parts that cancel. In our repeats of gradients over 0.3 × 10²¹ V/m² that passed our other checks, our DFT code's and VASP's sizes differed by over a quarter at 3 of 36 sites of Pd and 12 of 55 of Pt."], "caution": "Some of these results are doubtful; see the notes after them.", "values": {"sites": {"Rh1": {"Vzz_1e21_V_per_m2": -2.11, "asymmetry": 0.0}, "Rh2": {"Vzz_1e21_V_per_m2": 6.24, "asymmetry": 0.18}, "Pd": {"Vzz_1e21_V_per_m2": -1.59, "asymmetry": 0.0, "Vzz_axis": "along c (towards a neighbouring Pd)", "isotope": "105Pd", "quadrupole_coupling_size_MHz": 25.4, "highest_NQR_line_MHz": 7.61}, "Sn": {"Vzz_1e21_V_per_m2": 12.1, "asymmetry": 0.18}}}, "structure": {"cell": {"a": 7.743, "c": 5.533}, "sites": [["Rh", "4d", "1/3", "2/3", 0], ["Rh", "6g", 0.3226, 0, 0.25], ["Pd", "2b", 0, 0, 0], ["Sn", "6g", 0.6539, 0, 0.25]], "relaxed_in": "r²SCAN", "starting_structure": "a calculated one from the Alexandria database"}, "ground_state": {"method": "r²SCAN", "program": "our DFT code", "energy_above_hull_meV_per_atom": 37, "magnetic_order": "none", "kind_of_order_is_decided_in_this_method": false}, "notes_on_the_results": {"notes": ["At Pd, a coarser mesh of k-points changes the gradient by 9%.", "By Löwdin's projections, Pd's d orbitals hold 9.37 electrons, and dxy + dx²−y² − (dxz + dyz)/2 − dz² is +0.03, with z along the axis of Vzz. These counts move charge from anions to cations, so they compare only between sites with like neighbours, and to about 0.03 electron. A positive imbalance makes Vzz more positive, but uneven p orbitals, which aren't counted, often outweigh it.", "At Rh1, Rh2 and Sn, a coarser mesh of k-points may change the gradient by up to a quarter, or by 0.04 × 10²¹ V/m² where it is small."]}, "run_times": {"this_property": ["Our DFT code, r²SCAN single point with electric field gradients, 2 runs (18 atoms): 12 s (972 k-points) and 18 s (441 k-points) on 16 vCPUs.", "Our DFT code, r²SCAN single point (18 atoms, 441 k-points): 34 s on 16 vCPUs (Intel Xeon).", "Together these used 17 vCPU-minutes."]}}